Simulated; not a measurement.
{"formula": "InSnTe3", "space_group": "P-31m", "property": "relaxed structure and formation energy", "method": {"name": "r²SCAN+rVV10", "program": "dft", "known_error": "On layered crystals in our tests, it missed measured formation enthalpies by 0.08 eV per atom and volumes by 1.9% on average. Its competing phases and elements may have used any of our builds. Put on one zero, their energies agreed within 0.13 meV per atom in nine of ten, but about one magnetic run in fifty ended in another state."}, "notes": ["A learned potential took the relaxation's first steps, and DFT finished it. No distortion of lower symmetry was looked for, except any that an order of spins or orbitals brings, so the crystal may be unstable against one.", "The values with spin–orbit coupling rest on a further run, with no atom moved. All the others leave it out.", "The hull is built from a list of measured and predicted phases of these elements, in the same method. Most of those were relaxed by a learned potential and then loosely by DFT, which in a few left the potential's cell as it was.", "The formation energy is relative to fcc In, grey Sn and trigonal Te.", "Our list of phases has no other structure of this formula, so none was compared."], "caution": "Some of these results are doubtful; see the notes after them.", "structure": {"cell": {"a": 7.329, "c": 7.404}, "sites": [["In", "2c", "1/3", "2/3", 0], ["Sn", "2e", 0, 0, 0.185], ["Te", "6k", 0.3675, 0, 0.2613]], "relaxed_in": "r²SCAN+rVV10", "before_relaxation": {"source": "a guess, made by putting other elements into another crystal's structure, and relaxing or resizing it with learned potentials", "space_group": "P-31m", "cell": {"a": 7.322, "c": 7.72}, "sites": [["In", "2c", "1/3", "2/3", 0], ["Sn", "2e", 0, 0, 0.1777], ["Te", "6k", 0.369, 0, 0.2528]]}}, "values": {"formation_energy_eV_per_atom": -0.263, "energy_above_hull_meV_per_atom": 65, "cohesive_energy_eV_per_atom": 2.99, "band_gap_eV": 0.44, "gap_is_direct": false, "least_direct_gap_eV": 0.74, "density_g_per_cm3": 5.94, "volume_Å3_per_atom": 34.44, "magnetic_order": "none", "formation_energy_with_spin_orbit_eV_per_atom": -0.261, "band_gap_with_spin_orbit_eV": 0.38, "least_direct_gap_with_spin_orbit_eV": 0.51, "dimensions_of_bonding": 2, "is_polar": false, "nearest_neighbours_Å": {"Sn–Sn": 2.74, "Sn–Te": 2.75, "In–Te": 3.03}, "neighbours": {"In": "6 Te at 3.03 Å [InTe₆ octahedron, angles 84 to 102°]", "Sn": "1 Sn at 2.74 Å and 3 Te at 2.75 Å [SnTe₃, with angles of 116°]", "Te": "1 Sn at 2.75 Å and 2 In at 3.03 Å"}, "lowest_mixture_of_other_formulas": [{"formula": "Sn3Te4", "space_group": "R-3m", "share_of_atoms": 0.467, "formation_energy_eV_per_atom": -0.252, "structure_is_from": "Alexandria"}, {"formula": "In2Te3", "space_group": "Cc", "share_of_atoms": 0.417, "formation_energy_eV_per_atom": -0.42, "structure_is_from": "our own calculations"}, {"formula": "In2Te5", "space_group": "I4/m", "share_of_atoms": 0.117, "formation_energy_eV_per_atom": -0.309, "structure_is_by_analogy": true}], "energy_above_that_mixture_meV_per_atom": 65}, "notes_on_the_results": {"notes": ["With a gap as narrow as this crystal's, r²SCAN+rVV10 can put the wrong valley lowest, as it does in Ge.", "Through its 6 Te, In shares edges with 3 In, and corners with 6 Sn. Through its 3 Te, Sn shares corners with 6 In.", "The strongest bonds, judged by their lengths, form layers, and the shortest contact between those is Te–Te at 4.03 Å.", "The relaxed crystal is itself among the listed phases, one built by analogy with a form of InSiTe₃.", "No moments survive from a start with parallel spins.", "The band gap is indirect, from a point near k = (0.27, 0.27, 0.07) to Γ. The least direct gap lies at Γ. Here k is in the reciprocal axes of the conventional cell.", "In r²SCAN+rVV10, a gap as narrow as this crystal's is often half the real one, or less."]}, "run_times": {"relaxation_and_ground_state": ["The learned potential PET-MAD, first guess at the structure, which DFT may not use (10 atoms): 15 s on 4 vCPUs (AMD EPYC).", "r²SCAN+rVV10 single point, 2 runs (10 atoms): 12 s (4×4×4 k-mesh) and 18 s (3×3×3 k-mesh, spin-polarised) on 4 vCPUs (Intel Xeon).", "r²SCAN+rVV10 relaxation, 2 runs (10 atoms): 10 s (5×5×5 k-mesh, 2 steps) and 15 s (4×4×4 k-mesh, 8 steps) on 16 vCPUs (Intel Xeon).", "r²SCAN+rVV10 single point with band energies (10 atoms, 81 k-points, bands at 70 k-points): 12 s on 16 vCPUs (Intel Xeon).", "r²SCAN+rVV10 single point with band energies, 2 runs (10 atoms, 81 k-points): 19 s (bands at 15 k-points) and 22 s (bands at 25 k-points) on 4 vCPUs (Intel Xeon).", "r²SCAN+rVV10+SOC single point with band energies (10 atoms, 4×4×4 k-mesh, bands at 9 k-points): 16 s on 16 vCPUs (Intel Xeon).", "Together these used 20 vCPU-minutes."]}}